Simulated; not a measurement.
{"formula": "RbTlAg2Cl4", "space_group": "I222", "property": "spin–orbit splittings at the band edges", "method": {"name": "r²SCAN with spin–orbit coupling", "program": "dft", "known_error": "In our tests on 11 semiconductors with no atom heavier than tellurium, r²SCAN's split-off energies were typically 5% under the measured ones (in Carrier and Wei, arXiv:cond-mat/0403409), while its gaps are usually too narrow, and its spin splittings have had only one test against measurement (Sakano et al., arXiv:1205.3005)."}, "notes": ["The bands, and so the gap, were made self-consistent with spin–orbit coupling, with no atom moved.", "Coordinates of k are in the reciprocal axes of the conventional cell.", "The remaining notes are on the crystal's structure and ground state.", "r²SCAN+rVV10 puts Cu's and Ag's filled d levels too high, so such a compound's gap is typically 1 to 2 eV too narrow, and can close."], "values": {"r²SCAN_gap_without_the_coupling_eV": 2.12, "r²SCAN_gap_with_the_coupling_eV": 2.11, "valence_top_at": "zone-boundary point k = (0, 0, 1)", "conduction_bottom_at": "Γ", "valence_spin_splitting_meV": 0, "valence_spin_splitting_coefficient_α_eV_Å": "under 0.05", "conduction_spin_splitting_meV": 0, "conduction_spin_splitting_coefficient_α_eV_Å": "under 0.05"}, "structure": {"cell": {"a": 7.51, "b": 7.612, "c": 7.687}, "sites": [["Rb", "2a", 0, 0, 0], ["Tl", "2c", 0, 0, 0.5], ["Ag", "4j", 0, 0.5, 0.1975], ["Cl", "8k", 0.2255, 0.2793, 0.7694]], "relaxed_in": "r²SCAN+rVV10", "starting_structure": "a calculated one from the Alexandria database"}, "ground_state": {"method": "r²SCAN+rVV10", "program": "dft", "energy_above_hull_meV_per_atom": 39, "magnetic_order": "none"}, "notes_on_the_results": {"notes": ["Without the coupling, neither edge is a threefold level that lies clear of the other bands, so no split-off energy is given.", "Spins at the valence edge: the band's two branches lie within 1 meV of each other. Near the zone-boundary point k = (0, 0, 1) they have no splitting that is linear in k, or one with a coefficient under 0.05 eV Å. The fit gives about 0.019, which is too small to be resolved here.", "Spins at the conduction edge: the band's two branches lie within 1 meV of each other. Near Γ they have no splitting that is linear in k, or one with a coefficient under 0.05 eV Å. The fit gives about 0.026, which is too small to be resolved here."]}, "run_times": {"this_property": ["r²SCAN single point, 2 runs (8 atoms): 4 s (45 k-points) and 22 s (192 k-points) on 4 vCPUs.", "r²SCAN single point with band energies, 2 runs (8 atoms, 45 k-points): 5 s (bands at 15 k-points) and 25 s (bands at 51 k-points) on 4 vCPUs.", "r²SCAN+SOC single point with band energies (8 atoms, 45 k-points, with a search for the band edges over many further k-points): 21 s on 16 vCPUs (Intel Xeon).", "Together these used 9.3 vCPU-minutes."]}}